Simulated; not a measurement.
{"formula": "CaMnGeO4", "space_group": "Pnma", "property": "dielectric response", "method": {"name": "r²SCAN+U (U = 1.7 eV on Mn) finite displacements for the vibrations and the Born charges, by forces and Berry phases, and HSE06 perturbation theory for the electronic permittivity, at 0 K, in its magnetic order", "program": "dft", "known_error": "In our tests of this method on magnetic insulators in which HSE06 gave a value, most of them with a U, the electronic permittivity was typically 5% from the measured one (12 crystals, whose mean errors reached 10%), and the static one typically 7% (15, many measured at room temperature, whose mean errors reached 21%)."}, "notes": ["Perturbation theory here doesn't take r²SCAN with spin, so the electronic permittivity is HSE06's, on the same structure.", "The indices and the reflectance, at normal incidence, hold well below the gap and above the vibrations, and the polarisability is by Clausius and Mossotti's relation. A single permittivity is a mean over directions, and the single index and the reflectance follow from the mean electronic permittivity. The principal indices are listed lowest first, and the birefringence is their spread.", "Tensors have x along a and y in the plane of a and b, and a Born tensor is that of the atom at its site's listed position, with a row for each direction of the field. An element's sites are numbered in the structure's order.", "The listed frequencies are harmonic, at Γ and transverse, with each degenerate set given once. Stability away from Γ wasn't calculated.", "The remaining notes are on the crystal's structure and ground state.", "In our tests on oxides of divalent Mn or Ni, the gap in r²SCAN with a U was mostly too narrow, by up to 1.8 eV.", "r²SCAN+U can choose the wrong magnetic order, or give one to a crystal that really has none."], "caution": "The crystal's structure or ground state is in some doubt; see the notes after the results.", "structure": {"cell": {"a": 11.311, "b": 6.534, "c": 5.103}, "sites": [["Ca", "4c", 0.2238, 0.25, 0.4885], ["Mn", "4a", 0, 0, 0], ["Ge", "4c", 0.4131, 0.25, 0.9248], ["O", "4c", 0.053, 0.25, 0.7372], ["O", "4c", 0.4148, 0.25, 0.2662], ["O", "8d", 0.1545, 0.5368, 0.2729]], "relaxed_in": "r²SCAN+U (U = 1.7 eV on Mn)", "starting_structure": "a calculated one from the Materials Project"}, "values": {"static_permittivity": 8.51, "electronic_permittivity": 3.12, "ionic_permittivity": 5.38, "refractive_index": 1.77, "principal_refractive_indices": [1.72, 1.768, 1.813], "birefringence": 0.094, "reflectance_below_the_gap": 0.077, "electronic_polarisability_Å3_per_formula_unit": 9.33, "static_permittivity_tensor": [[8.42, 0, 0], [0, 8.49, 0], [0, 0, 8.61]], "electronic_permittivity_tensor": [[2.96, 0, 0], [0, 3.13, 0], [0, 0, 3.29]], "born_charges_e": [{"site": "Ca", "mean": 2.43, "tensor": [[2.81, 0, 0.12], [0, 2.37, 0], [-0.05, 0, 2.12]]}, {"site": "Mn", "mean": 2.28, "tensor": [[1.78, -0.4, 0.18], [-0.41, 2.43, -0.3], [0.03, -0.02, 2.62]]}, {"site": "Ge", "mean": 2.91, "tensor": [[2.45, 0, 0.07], [0, 2.9, 0], [-0.08, 0, 3.37]]}, {"site": "O1", "mean": -1.9, "tensor": [[-2.04, 0, -0.02], [0, -1.78, 0], [0.04, 0, -1.89]]}, {"site": "O2", "mean": -1.91, "tensor": [[-1.43, 0, -0.07], [0, -1.65, 0], [-0.1, 0, -2.63]]}, {"site": "O3", "mean": -1.9, "tensor": [[-1.79, 0.27, 0.03], [0.26, -2.14, -0.07], [-0.05, 0, -1.79]]}], "infrared_active_frequencies_cm-1": [89, 109, 127, 142, 150, 152, 171, 184, 188, 210, 229, 235, 243, 253, 271, 292, 306, 310, 319, 321, 338, 357, 382, 387, 412, 412, 417, 434, 676, 688, 722, 735, 737, 748, 749], "permittivity_that_each_adds": [0.03, 0.01, 0.0, 0.09, 0.29, 0.0, 0.04, 0.13, 0.0, 0.0, 0.01, 0.06, 0.79, 0.39, 0.71, 0.13, 0.12, 0.1, 0.01, 0.08, 0.89, 0.41, 0.03, 0.01, 0.0, 0.03, 0.53, 0.0, 0.13, 0.18, 0.0, 0.0, 0.07, 0.08, 0.01], "other_optical_frequencies_cm-1": [64, 110, 112, 118, 131, 132, 133, 149, 176, 179, 200, 206, 217, 228, 228, 237, 240, 249, 262, 267, 269, 272, 276, 291, 327, 345, 346, 349, 350, 358, 380, 411, 449, 457, 458, 465, 472, 656, 660, 689, 696, 699, 736, 739, 748, 760], "highest_polar_longitudinal_frequency_cm-1": 814}, "ground_state": {"method": "r²SCAN+U", "program": "dft", "energy_above_hull_meV_per_atom": 0, "magnetic_order": "antiferromagnetic"}, "notes_on_the_results": {"notes": ["Of the 5.38 that the ions add to the mean permittivity, 0.89 comes from the vibration at 338 cm⁻¹ (kinetic energy 84% O), 0.79 from that at 243 cm⁻¹ (32% Mn, 27% Ca, 21% O and 19% Ge) and 0.71 from that at 271 cm⁻¹ (63% Ca and 30% O). The lowest vibration that adds 0.1 or more is at 150 cm⁻¹ (68% Mn and 25% Ge), and adds 0.29. The polar vibrations' mean frequency, weighted by what each adds and taken over inverse squares, is 270 cm⁻¹. That leaves out those under 142 cm⁻¹, which together add only 0.05.", "The lowest optical vibration's kinetic energy is 48% Mn, 25% Ge and 21% O, and the highest one's 86% O and 13% Ge.", "The structure's symmetry forbids piezoelectricity.", "For comparison, the crystal was relaxed again and calculated wholly in PBEsol, with a U of 3.9 eV on Mn. Its volume there is 0.4% smaller. Its gap on the k-mesh is then 2.19 eV. That gives a mean electronic permittivity of 3.53 and a static one of 9.25, with the lowest vibration at 62 cm⁻¹. That relaxation, and any run in PBEsol with phonons or Berry phases, count in this record's times, but not in its values.", "The remaining notes are on the crystal's structure and ground state.", "In rougher runs, whose k-points may differ, another magnetic order lies only 1.8 meV per Mn above the one that is given, and has a gap in r²SCAN+U that is about 0.3 eV narrower."]}, "run_times": {"this_property": ["r²SCAN+U finite-difference Γ-point phonons with their ground state (28 atoms, 40 k-points, spin-polarised): 11 min on 16 vCPUs (AMD EPYC).", "r²SCAN+U single point with Berry-phase polarisation, 26 runs (28 atoms, 90 k-points, spin-polarised): 26 to 72 s each on 16 vCPUs (AMD EPYC), summing to 20 min.", "HSE06 single point (28 atoms, 12 k-points, spin-polarised): 45 s on 16 vCPUs (AMD EPYC).", "HSE06 DFPT permittivity and Born charges with their ground state (28 atoms, 12 k-points, further k-points of its own for the field's response, spin-polarised): 7.8 min on 32 vCPUs (AMD EPYC).", "PBEsol+U single point (28 atoms, 24 k-points, spin-polarised): 29 s on 4 vCPUs (AMD EPYC).", "PBEsol+U single point (28 atoms, 108 k-points, spin-polarised): 23 s on 16 vCPUs (AMD EPYC).", "PBEsol+U relaxation (28 atoms, 24 k-points, spin-polarised, 5 steps): 17 s on 16 vCPUs (AMD EPYC).", "PBEsol+U single point with band energies, 3 runs (28 atoms, 108 k-points, spin-polarised): from 25 s (bands at 20 k-points) to 33 s (bands at 76 k-points) on 16 vCPUs (AMD EPYC), summing to 88 s.", "PBEsol+U DFPT Γ-point phonons, permittivity and Born charges with their ground state (28 atoms, 40 k-points, further k-points of its own for the field's response, spin-polarised): 4.8 min on 16 vCPUs (AMD EPYC).", "Together these used 15 vCPU-hours."]}}